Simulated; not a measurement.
{"formula": "Mg2Pt", "space_group": "I4/mcm", "property": "Seebeck coefficient against doping and temperature", "of": {"carriers": "holes"}, "method": {"name": "Boltzmann equation at a constant relaxation time, on r²SCAN's bands with spin–orbit coupling", "program": "The DFT code and BoltzTraP2 26.3.1", "known_error": "In our tests on six undoped semimetals at 300 K, it had the wrong sign in four, and missed the measured coefficients by 9 to 177 μV/K. In later tests with the DFT code on ScAs and WSi₂, whose bands overlap by over 1 eV, it had the right signs, and missed their small coefficients by up to 7 μV/K. Our only test on a doped crystal whose bands overlap by over 0.1 eV in r²SCAN was Cu₃SbSe₄, which is really a semiconductor, and there it missed measured coefficients by up to 340 μV/K."}, "notes": ["BoltzTraP2 interpolated the bands from 769 k-points that symmetry leaves distinct, and misses further points near the edges by about 21 meV.", "Each mass is that of one parabolic band with as many holes and the same conductivity or Seebeck coefficient. Those are of the holes alone, and count the undoped crystal's own among them.", "The values without an axis are for grains of all orientations side by side.", "While one sign of carrier conducts, the coefficient depends on how the relaxation time changes with energy, and not on its length. The second set of values has scattering in proportion to the density of states, which in doped crystals missed measurements by more, nearly always falling short, and sometimes had the wrong sign. Among undoped semimetals it had the measured sign in CoSi, NbP, NbAs, TaAs and ScAs, but on r²SCAN's bands not in Fe₂VAl.", "Doping only moves the Fermi level in the static crystal's bands, which is crude at 10²¹ per cm³. Phonon drag and polarons are left out, and whether the crystal can be so doped or so heated isn't calculated."], "caution": "Some of these results are doubtful; see the notes after them.", "structure": {"cell": {"a": 6.314, "c": 5.643}, "sites": [["Mg", "8h", 0.1829, 0.6829, 0], ["Pt", "4a", 0, 0, 0.25]], "relaxed_in": "r²SCAN", "starting_structure": "a calculated one from the Materials Project"}, "values": {"seebeck_coefficient_microvolt_per_K": null}, "ground_state": {"method": "r²SCAN", "program": "dft", "energy_above_hull_meV_per_atom": 0, "magnetic_order": "none"}, "notes_on_the_results": {"notes": ["The interpolation misses further points near the edges by about 21 meV, which is more than our check allows. So the figures are only a guide, and aren't counted as this crystal's values.", "The undoped crystal's own electrons and holes change the coefficient by 10 μV/K or more up to 10²¹ per cm³ at 300 K, up to 10²¹ at 600 K and up to 10²¹ at 900 K, and the second set's often at heavier doping and lower temperature too. Those values, of which some even have their sign reversed, hang on the overlap, and on giving electrons and holes the same relaxation time.", "The bands have an overlap of 0.70 eV, against an overlap of 0.69 eV without spin–orbit coupling. A narrow gap or an overlap can change much with the method, and these results with it.", "Within 0.3 eV of their top, the valence bands have maxima at a point near k = (0, 0, 0.14) (2 valleys), at a point near k = (0.17, 0.17, 0.05) (8 valleys, 0.16 eV lower) and at a point near k = (0.2, 0, 0.2) (8 valleys, 0.25 eV lower). Here k is in the reciprocal axes of the conventional cell. Valleys with a barrier of under 15 meV between them count as one.", "If the real crystal has a gap, even HSE06 may leave it too narrow or closed, since the structure was relaxed without one, which can move the bonds that set it.", "The undoped values hang on the overlap, and the coefficient above all on the assumption that electrons and holes have the same relaxation time.", "The highest power factor is sought among the dopings of 10¹⁷ to 10²¹ per cm³ that give the coefficient the carriers' own sign, and leave the Fermi level within 0.5 eV of the overlap. At 300, 600 and 900 K it is still rising at one of those limits. At 300, 600 and 900 K its coefficient is under 100 μV/K in size, so the carriers' own conduction of heat would leave a poor thermoelectric."]}, "run_times": {"this_property": ["r²SCAN+SOC single point with band energies, 4 runs (6 atoms, 8×8×8 k-mesh): from 12 s (bands at 40 k-points) to 25 s (bands at 271 k-points) on 16 vCPUs (AMD EPYC), summing to 79 s.", "BoltzTraP2, band interpolation and Boltzmann transport (6 atoms, 7 bands, 769 irreducible k-points): 32 s on 4 vCPUs (Intel Xeon).", "BoltzTraP2, band interpolation and search for valleys (6 atoms, 7 bands, 769 irreducible k-points): 23 s on 4 vCPUs (Intel Xeon).", "Together these used 25 vCPU-minutes."]}}